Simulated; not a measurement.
{"formula": "NbSbF10", "space_group": "P-1", "property": "band gap under pressure", "method": {"name": "r²SCAN+rVV10, from cells of slightly less and more volume with the shape and atoms relaxed, at 0 K", "program": "dft", "known_error": "In our tests of r²SCAN on nine mostly stiff crystals without moments, the gap's dE/d ln V was on average 1.0 eV from the measured one and its dE/dP 7 meV per GPa, though a soft crystal's error per GPa can be many times that."}, "notes": ["Its molecules, chains or layers are only weakly bound to one another, so the modulus, and any slope per GPa, is rough.", "The slopes leave out spin–orbit coupling, which can change them.", "The remaining notes are on the crystal's structure and ground state.", "The gap of a halide in r²SCAN+rVV10 is typically 25 to 35% too narrow, by our tests."], "caution": "Some of these results are doubtful; see the notes after them.", "values": {"gap_slope_with_pressure_meV_per_GPa": 33.8, "gap_slope_with_log_volume_eV": -0.51, "least_direct_gap_slope_with_log_volume_eV": -0.51, "hydrostatic_bulk_modulus_GPa": 15.0}, "structure": {"cell": {"a": 5.526, "b": 7.082, "c": 9.167, "alpha": 87.46, "beta": 74.67, "gamma": 79.64}, "sites": [["Nb", "2i", 0.1698, 0.3587, 0.2123], ["Sb", "2i", 0.4712, 0.2316, 0.6876], ["F", "2i", -0.0309, 0.8172, 0.8606], ["F", "2i", 0.0438, 0.3345, 0.4171], ["F", "2i", 0.2099, 0.4644, 0.7411], ["F", "2i", 0.2018, 0.5356, 0.0567], ["F", "2i", 0.2139, 0.0955, 0.6862], ["F", "2i", 0.258, 0.975, 0.3566], ["F", "2i", 0.2931, 0.5946, 0.3039], ["F", "2i", 0.4352, 0.197, 0.8955], ["F", "2i", 0.4837, 0.7017, 0.5154], ["F", "2i", 0.501, 0.2432, 0.1794]], "relaxed_in": "r²SCAN+rVV10", "starting_structure": "a measured one from the Crystallography Open Database"}, "ground_state": {"method": "r²SCAN+rVV10", "program": "dft", "energy_above_hull_meV_per_atom": 0, "band_gap_eV": 5.46, "band_gap_with_spin_orbit_eV": 5.45, "magnetic_order": "none"}, "notes_on_the_results": {"notes": ["With 2% less and more volume (steps of 0.02 in ln V), and the shape and atoms relaxed, the pressure changes by +0.33 and −0.27 GPa, which is a bulk modulus of 15.0 GPa. Each 1% of volume changes a by 0.26%, b by 0.39% and c by 0.36%, and the angles too.", "The r²SCAN+rVV10 gap changes by +12 meV when squeezed and by −8 meV when stretched, so dE/d ln V is −0.51 eV and dE/dP is 33.8 meV per GPa.", "The gap stays direct, so the least direct gap has nearly the same slope.", "A slope of under 1 eV in the volume is within the method's error, so even its sign is unsure.", "The remaining notes are on the crystal's structure and ground state.", "The crystal's relaxation moved far from the starting structure.", "Its volume ends 10% smaller than in the measured structure from which it began. The calculation leaves out thermal and zero-point expansion."]}, "run_times": {"this_property": ["r²SCAN+rVV10 relaxation in a fixed cell, 11 runs (24 atoms, 140 k-points): from 20 s (1 step) to 64 s (7 steps) on 16 vCPUs (AMD EPYC), summing to 8.0 min.", "r²SCAN+rVV10 single point with band energies, 3 runs (24 atoms, 32 k-points, bands at 67 k-points): 11 to 16 s each on 16 vCPUs (AMD EPYC), summing to 41 s.", "Together these used 2.3 vCPU-hours."]}}